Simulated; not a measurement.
{"formula": "Sc4Pt2AgGa", "space_group": "R-3m", "property": "Bader charges", "method": {"name": "r²SCAN, with Bader's analysis of the density", "program": "our DFT code", "known_error": "In our tests on over 100 crystals, our DFT code's and VASP's mean charges of an element differed by 0.01 e in the median, and by about 0.3 e at most, in perchlorates, where our DFT code's match a calculation with all the electrons."}, "notes": ["A Bader charge is not an oxidation state: in a salt it's usually smaller, and in an alloy it also counts how the atoms share the space.", "Our own script averages the atoms' charges, and gives any maximum of the density on a bond between two like atoms of a non-metal or metalloid to those atoms.", "Electrons between the atoms, as in an electride, count as an atom's unless the density has a maximum there.", "The values leave out spin–orbit coupling."], "structure": {"cell": {"a": 4.7, "c": 23.094}, "sites": [["Sc", "6c", 0, 0, 0.1253], ["Sc", "6c", 0, 0, 0.3756], ["Pt", "6c", 0, 0, 0.2491], ["Ag", "3a", 0, 0, 0], ["Ga", "3b", 0, 0, 0.5]], "relaxed_in": "r²SCAN", "starting_structure": "a calculated one from the Alexandria database"}, "values": {"mean_charges_e": {"Sc": 1.6, "Pt": -2.19, "Ag": -1.03, "Ga": -1.01}, "mean_basin_volumes_Å3": {"Sc": 10.9, "Pt": 29.4, "Ag": 22.9, "Ga": 22.1}}, "ground_state": {"method": "r²SCAN", "program": "our DFT code", "energy_above_hull_meV_per_atom": 33, "magnetic_order": "none"}, "run_times": {"this_property": ["Our DFT code, r²SCAN single point with Bader charges (8 atoms, 784 k-points): 22 s on 4 vCPUs (AMD EPYC)."]}}